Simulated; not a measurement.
{"molecule": "V(OH)4", "what": "The cross section and rate for the ionisation of tetrahydroxovanadium by electrons, with its polarisability, in the gas", "formula": "H4O4V", "ligands": {"OH": "hydroxo"}, "about": "Each species is calculated as one molecule in vacuum, in its lowest form found. Molecules are chosen to fill series, and some have never been made.", "series": ["The ions of M(OH)4, in the gas", "The ions of VX4, in the gas", "The ions of VEt₄₋ₙ(OH)ₙ, in the gas", "The ions of V(OH)ₙ, in the gas"], "method": {"structure": "The lowest form found of the neutral, a doublet, from starts that the learned potential OrbMol-v2 proposed. It was relaxed in ωB97X-D3(BJ), in PySCF.", "cross_section": "The binary-encounter-Bethe (BEB) model of Kim and Rudd (Phys. Rev. A 50, 3954), a formula with no fitted constant, on the binding and kinetic energies of Hartree–Fock orbitals from PySCF 2.15.1. Those are in def2-TZVP. The level with the largest share (36%) of the orbital that ωB97X-D3(BJ)'s ion lacks is moved to ωB97M-V's vertical ionisation energy, as is any that lies above that, and the others keep Hartree–Fock's energies, which are often too deep. The rates depend strongly on those levels, so they're rougher than the peak. It's the total over all the ions that a collision gives, but leaves out excitation followed by autoionisation. Orbitals of like energies are listed together. Atoms beyond Ne have that basis uncontracted, and SBKJC core potentials, after Huo and Kim (Chem. Phys. Lett. 319, 576). Ionisation from those cores is left out.", "on_G₀W₀'s_levels": "The same sum, on ωB97X-D3(BJ)'s orbitals in that basis, with their binding energies from PySCF's G₀W₀ (density-fitted, by analytic continuation), and with no level moved. Each estimates a band of the photoelectron spectrum, without spin–orbit coupling, though beyond about 20 eV a real band often breaks up into satellites. Levels that DFT puts deeper than 40 eV only keep DFT's energies, and are marked so. A level's make-up is Löwdin's, in the free atoms' orbitals. Each spin has levels of its own, which only roughly stand for the ion's multiplets.", "dipole_and_polarisability": "ωB97M-V without its VV10 term, in PySCF, with all electrons in x2c-TZVPPall and diffuse functions. The polarisability is the electronic part alone, from the dipole in small static fields."}, "checks_against_measurements": ["On 1 measured peak cross section of a transition metal's compound, BEB on Hartree–Fock's levels is off by 0.30 Å² (2.0%), but that is too few to judge. BEB on G₀W₀'s levels is off by 9.7%.", "The rates, and the cross sections away from the peak, aren't checked.", "On 23 measured first photoelectron bands of transition metals' compounds (mostly closed shells), G₀W₀ is off by a mean of 0.25 eV (2.6%) and at most 0.7 eV, which passes the limit of 5% that was set beforehand. Their deeper levels aren't checked.", "On 16 measured polarisabilities (of hydrides, halides, three metallocenes and OsO4), ωB97M-V is off by a mean of 0.31 Å³ (3.6%), which passes the limit of 6% that was set beforehand, as do its trends. It had no case like this one, so this counts as unchecked."], "doubts": ["Some of these results are doubtful; see the notes after them."], "vertical_ionisation_energy_eV": {"ωB97M-V": 8.87, "PBE0-D3(BJ)": 8.68, "r²SCAN-D4": 8.05, "B2GP-PLYP-D3(BJ)": 8.05, "CCSD(T)": 8.38}, "Hartree–Fock_orbitals_[binding_eV,kinetic_eV,electrons]": [[13.1, 62.1, 2], [13.7, 79.6, 1, "moved to the ionisation energy"], [13.9, 62.7, 3], [13.9, 68.7, 1], [14.4, 60.5, 2], [14.6, 60.6, 2], [15.0, 60.5, 2], [15.1, 57.0, 1], [15.4, 64.4, 2], [16.5, 91.2, 1], [18.1, 56.2, 2], [18.7, 55.6, 5], [20.0, 80.0, 1], [35.7, 75.1, 8], [57.7, 74.8, 2], [59.8, 75.2, 2], [61.6, 75.8, 2], [91.4, 41.6, 1], [93.8, 41.7, 1], [559.5, 794.4, 8]], "BEB_cross_section_Å²": {"10 eV": 0.052, "12 eV": 0.147, "15 eV": 0.479, "20 eV": 2.17, "30 eV": 5.27, "50 eV": 8.33, "70 eV": 9.48, "100 eV": 9.88, "200 eV": 8.7, "500 eV": 5.56, "1000 eV": 3.49}, "its_peak": {"eV": 100, "Å²": 9.88}, "BEB_rate_coefficient_for_Maxwellian_electrons_m³_per_s": {"kT = 2 eV": {"value": 1.1e-16, "with_the_methods'_highest_and_lowest_ionisation_energies": [1.1e-16, 1.5e-16]}, "kT = 3 eV": {"value": 9.9e-16, "with_the_methods'_highest_and_lowest_ionisation_energies": [9.9e-16, 1.2e-15]}, "kT = 5 eV": {"value": 8e-15, "with_the_methods'_highest_and_lowest_ionisation_energies": [8e-15, 8.6e-15]}, "kT = 10 eV": {"value": 5.1e-14, "with_the_methods'_highest_and_lowest_ionisation_energies": [5.1e-14, 5.3e-14]}}, "on_G₀W₀'s_levels": {"G₀W₀_levels_[binding_eV,kinetic_eV,electrons,make-up]": [[9.0, 131.2, 1, "65% V 3d, 24% O 2p"], [11.3, 64.4, 2, "100% O 2p"], [12.1, 65.1, 4, "92% O 2p"], [12.5, 59.8, 3, "96% O 2p"], [12.7, 61.5, 1, "90% O 2p"], [13.1, 65.2, 4, "77% O 2p, 21% V 3d"], [13.4, 69.0, 2, "74% O 2p, 22% V 3d"], [16.4, 59.6, 2, "72% O 2p"], [16.9, 58.9, 6, "69% O 2p"], [30.5, 75.9, 8, "75% O 2s"], [49.4, 73.6, 2, "97% V 3p", "DFT's"], [51.0, 74.1, 4, "97% V 3p", "DFT's"], [78.0, 40.9, 2, "97% V 3s", "DFT's"], [523.1, 793.9, 8, "100% O 1s", "DFT's"]], "BEB_cross_section_Å²": {"10 eV": 0.0305, "12 eV": 0.133, "15 eV": 1.22, "20 eV": 3.57, "30 eV": 7.08, "50 eV": 10.5, "70 eV": 11.7, "100 eV": 12.0, "200 eV": 10.4, "500 eV": 6.53, "1000 eV": 4.08}, "its_peak": {"eV": 94, "Å²": 12.0}, "BEB_rate_coefficient_for_Maxwellian_electrons_m³_per_s": {"kT = 2 eV": 1.7e-16, "kT = 3 eV": 1.7e-15, "kT = 5 eV": 1.2e-14, "kT = 10 eV": 7.1e-14}, "agreement": "Its first level, at 8.96 eV, is 1% above ωB97M-V's vertical ionisation energy. Its peak is 22% above that on Hartree–Fock's levels, and its rate at kT = 3 eV is 68% above theirs."}, "in_ωB97M-V": {"dipole_moment_D": 2.07, "mean_polarisability_Å³": 8.02}, "atoms_in_ωB97X-D3(BJ)_Å": "V 0.000 0.000 0.000; O -0.610 1.285 1.073; H -1.527 1.200 1.356; O -1.438 -1.050 -0.167; H -1.378 -1.845 -0.708; O 0.453 0.653 -1.580; H -0.163 1.169 -2.110; O 1.314 -0.899 0.770; H 1.212 -1.308 1.636", "notes_on_the_results": {"doubts": ["ωB97M-V is 0.48 eV from CCSD(T) for the vertical ionisation energy, so the main value is unsure.", "CCSD(T) is unsure, since its triples move it by 1.10 eV for the vertical ionisation energy."]}, "run_times": ["ωB97X-D3(BJ) relaxations of a neutral species, with its vibrations, and its single points in four functionals and with spin–orbit coupling, and its ions at that structure, its Hartree–Fock orbitals and its dipole in small fields, in PySCF (9 atoms): 1,529 s on 4 vCPUs (AMD EPYC).", "ωB97X-D3(BJ) single points of a neutral and its cation, with the neutral's Hartree–Fock orbitals and G0W0 levels, in PySCF (9 atoms): 99 s on 4 vCPUs (AMD EPYC)."]}